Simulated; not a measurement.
{"formula": "HfVF6", "space_group": "Fm-3m", "property": "refractive index and optical absorption", "method": {"name": "r²SCAN+U by independent particles, moved to HSE06's gap, without excitons, local fields, phonons or spin–orbit coupling", "program": "dft", "known_error": "We have no test on magnets, and in our tests on 54 other crystals with direct gaps over 1.2 eV, it missed the refractive index measured below the gap by 3% on average."}, "notes": ["In a magnet one shift for all transitions is crude, and those within an ion's own shell, which colour many such crystals, are missing. Its magnetic order, with its orbitals, has less symmetry than the given structure, and so adds to any difference between polarisations. Domains, or warmth, would average that part out.", "The onsets share the error of HSE06's gap. In our tests on 44 magnetic insulators of 3d metals, HSE06 missed the measured gap, mostly an edge of absorption, by 0.7 eV on average, and was usually too wide.", "The remaining notes are on the crystal's structure and ground state.", "In our tests on five chlorides and bromides, the gap in r²SCAN with a U was up to 1.5 eV too narrow. We have tested no fluoride, whose gap may be several eV too narrow.", "r²SCAN+U can choose the wrong magnetic order, or give one to a crystal that really has none."], "caution": "Some of these results are doubtful; see the notes after them.", "structure": {"cell": {"a": 8.143}, "sites": [["Hf", "4a", 0, 0, 0], ["V", "4b", 0.5, 0.5, 0.5], ["F", "24e", 0.2456, 0, 0]], "relaxed_in": "r²SCAN+U (U = 1 eV on V)", "starting_structure": "a measured one from the Crystallography Open Database"}, "values": {"refractive_index_at_long_wavelengths": 1.48, "electronic_permittivity": 2.19, "refractive_index_at_589_nm": 1.5, "abbe_number": 26, "onset_of_direct_absorption_at_1_per_μm_eV": 4.25, "onset_above_band_gap_eV": 0.31, "onset_of_direct_absorption_at_10_per_μm_eV": 4.28, "direct_absorption_at_589_nm_per_μm": 0, "efficiency_of_an_ideal_solar_cell_0.5_μm_thick_by_direct_absorption_percent": 0.0}, "ground_state": {"method": "r²SCAN+U", "program": "dft", "energy_above_hull_meV_per_atom": 0, "magnetic_order": "antiferromagnetic"}, "notes_on_the_results": {"notes": ["Every transition is moved up by 0.85 eV, which makes the least direct gap 4.07 eV, as in HSE06. The band gap in HSE06 is 3.94 eV, and without phonons nothing is absorbed between the two.", "The transition across r²SCAN+U's least direct gap is forbidden or nearly so: its Kane energy 2|p|²/m is under 0.01 eV. No transition at that point up to 3.0 eV higher has a mean Kane energy of 1 eV.", "The polarisations' onsets lie close together: their spread, from where one reaches 1 per μm to where all do, is 0.01 eV.", "Up to 11 eV, the mean ε₂, smoothed, has peaks of 3.5 at 4.4 eV and 4.9 at 10.1 eV.", "The order of its spins splits polarisations that the given structure makes alike, so the spread of the onsets is unsure, and the birefringence may owe something to that order."]}, "run_times": {"this_property": ["HSE06 single point with band energies (16 atoms, 32 k-points, bands at 2 k-points, spin-polarised): 2.2 min on 16 vCPUs (AMD EPYC).", "r²SCAN+U single point with independent-particle optics, 2 runs (16 atoms, 216 k-points, spin-polarised): 19 s (1 k-point for the optics, 48 empty bands) and 7.0 min (75 empty bands) on 16 vCPUs (AMD EPYC).", "Together these used 2.5 vCPU-hours."]}}